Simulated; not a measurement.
{"material": "amorphous Si₉₃Y₇ oxide", "family": "silicate glasses and oxynitrides", "design": {"base": "Si", "second": "Y", "second_percent": 7, "third": null, "third_percent": 0, "fourth": null, "fourth_percent": 0, "nitrogen": 0}, "nominal_atomic_percent": {"O": 66.27, "Si": 31.37, "Y": 2.36}, "method": "The learned potential PET-MAD-S 1.6 cooled 6 melts of about 100 atoms (starting temperature 3900 to 4500 K) at 85 to 99 K/ps, with its pressure corrected to DFT's, to 45% of their starting temperature, and then to 300 K in a few ps. r²SCAN+rVV10 then relaxed each glass's atoms and volume at 0 K. Springs kept the hot anions from pairing. So fast a quench leaves more disorder than a real glass has, and the composition may really crystallise or unmix. VASP then calculated the cells in r²SCAN+rVV10 at one k-point, without spin. A cell counts as relaxed if no force is over 0.15 eV/Å. A learned potential proposes how the ions follow a strain or a field, and directions in which it slides are pinned. That can leave one cell's modulus a fifth too high. The moduli are Voigt's averages, an upper bound. Neighbours are counted within 1.32 times the cation's usual distance to its three nearest anions, and their means are over the cations. The mean bond length averages each kind of bond's median. The formation energy is from the elements' crystals and molecules, whose runs had their own cutoff and k-meshes, with no correction. The electrons' responses are plain r²SCAN's. The spectrum is of independent electrons on a finer mesh, with the empty bands raised by HSE06's shift. Tauc's line is fitted where α is 30,000 to 200,000 per cm, and no gap is given where it ends well below the cells' lowest transitions. The index is at 633 nm, from ε∞ in a finite field, with that spectrum's dispersion.", "check_against_measurements": {"summary": "Against measurements on dense films and bulk glasses of oxides and oxynitrides, this method's mean error, and its root-mean-square error in a change, were: density 1% low and 5% (45 cases); Young's modulus 18% low and 21% (29 cases); index 1% high and 3% (34 cases); dielectric constant κ 3% low and 37% (76 cases); Tauc gap 13% low and 23% (31 cases, and 1 with no value). Over amorphous materials of all sorts, they were 1% high and 2% for 50 bond lengths, and 1% high and 13% for 53 coordination numbers. No formation energy or thermal conductivity was compared.", "properties": {"density": {"bar": "met", "least_change_taken_as_resolved": "12%"}, "Young's modulus": {"bar": "missed, with an error in a change of 21% (23% among films), against a bar of 11% and 64% for predicting no change", "least_change_taken_as_resolved": "26%"}, "refractive index": {"bar": "missed, with an error in a change of 4.1% among films, against a bar of 3.5% and 19% for predicting no change", "least_change_taken_as_resolved": "7%"}, "dielectric constant κ": {"bar": "missed, with an error in a change of 37% (45% among films), against a bar of 15% and 90% for predicting no change", "least_change_taken_as_resolved": "57%"}, "Tauc gap": {"bar": "missed, with an error in a change of 23%, against a bar of 9% and 39% for predicting no change", "least_change_taken_as_resolved": "26%"}, "mean bond length": {"bar": "missed, with an error in a change of 2.7% among films, against a bar of 2% and 22% for predicting no change", "least_change_taken_as_resolved": "4%"}, "mean coordination number": {"bar": "missed, with an error in a change of 13% (15% among films), against a bar of 10% and 69% for predicting no change", "least_change_taken_as_resolved": "17%"}}}, "density_g_per_cm3": {"mean": 2.37, "standard_error": 0.036, "cells": 6}, "youngs_modulus_gpa": {"mean": 62.375, "standard_error": 2.436, "cells": 6}, "refractive_index": {"mean": 1.486, "standard_error": 0.011, "cells": 4}, "static_dielectric_constant": {"mean": 4.334, "standard_error": 0.173, "cells": 4}, "tauc_gap_ev": {"mean": 6.723, "standard_error": 0.144, "cells": 4}, "mean_coordination": {"mean": 4.089, "standard_error": 0.034, "cells": 6}, "mean_bond_length_angstrom": {"mean": 1.675, "standard_error": 0.016, "cells": 6}, "formation_energy_ev_per_atom": {"mean": -3.005, "standard_error": 0.009, "cells": 6}, "reuss_lower_bound_on_youngs_modulus_gpa": 54.441, "neighbours": {"O": {"Si": {"number": 1.897, "median_distance_angstrom": 1.62}, "Y": {"number": 0.184, "median_distance_angstrom": 2.249}}, "Si": {"O": {"number": 4.005, "median_distance_angstrom": 1.62}}, "Y": {"O": {"number": 5.214, "median_distance_angstrom": 2.249}}}, "spectrum": {"note": "Near and below the gap it includes the defect states that so fast a quench leaves.", "photon_energy_ev": [5.7, 6.2, 6.7, 7.2, 7.7, 8.2, 8.7, 9.2, 9.7], "epsilon_2": [0.0, 0.001, 0.011, 0.044, 0.146, 0.279, 0.487, 0.67, 0.887]}, "notes_on_the_results": {"remarks": ["HSE06's highest filled and lowest empty levels at Γ, which may be a defect's, lie 6.10, 6.13, 6.47, 6.19 eV apart in the cells. It puts the six levels on each side of the gap 1.16 eV further apart, on average, than r²SCAN does.", "Tauc's line is fitted to the cells' mean r²SCAN spectrum of independent electrons, raised by that much, where α is 30,000 to 200,000 cm⁻¹. α first reaches 10,000 cm⁻¹ at 7.25 eV and 100,000 cm⁻¹ at 8.45 eV.", "The cells' own indices are 1.465, 1.508, 1.470, 1.501, and those cells' mean density is 2.354 g/cm³."]}, "run_times": ["melt and quench on the learned potential PET-MAD-S 1.6 (with VASP's single points, to correct its pressure), 6 runs (98 to 101 atoms): 4,891 to 8,912 s each on 4 vCPUs (AMD EPYC).", "r²SCAN+rVV10 relaxation in VASP, 6 runs (98 to 101 atoms): 317 to 838 s each on 16 vCPUs (AMD EPYC, Intel Xeon).", "r²SCAN response to a field in VASP, 4 runs (98 to 101 atoms): 1,255 to 2,283 s each on 16 vCPUs (AMD EPYC).", "r²SCAN response to a field in VASP (again, by damped steps, as the Born charges had missed their sum rule), 4 runs (98 to 101 atoms): 1,708 to 3,358 s each on 16 vCPUs (AMD EPYC).", "r²SCAN+rVV10 force constants in VASP, 4 runs (98 to 101 atoms): 608 to 1,329 s each on 16 vCPUs (AMD EPYC).", "r²SCAN+rVV10 elastic constants in VASP, 6 runs (98 to 101 atoms): 637 to 2,090 s each on 16 vCPUs (AMD EPYC, Intel Xeon).", "HSE06 levels in VASP, 4 runs (98 to 101 atoms): 142 to 185 s each on 16 vCPUs (AMD EPYC, Intel Xeon).", "r²SCAN optical spectrum in VASP, 4 runs (98 to 101 atoms): 432 to 816 s each on 16 vCPUs (AMD EPYC)."]}